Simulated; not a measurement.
{"formula": "CuMnNbS4", "space_group": "Imma", "property": "band gap", "method": {"name": "HSE06, without phonons or spin–orbit coupling", "program": "dft", "known_error": "In our tests HSE06 left no gap in two magnets that are measured to have one of about 1 eV or more."}, "notes": ["The calculation keeps the crystal's symmetry, so it could miss a gap that needs orbitals or charges to order, or atoms to pair.", "The remaining notes are on the crystal's structure and ground state.", "Without a U, r²SCAN can turn an insulating sulfide or selenide with moments into a metal, as r²SCAN did GaV₄S₈ in our tests, though most such metals had no gap in HSE06 either.", "r²SCAN can give a metal moments that are too large, or that the real one lacks, and can choose the wrong order."], "values": {"band_gap_eV": 0.0}, "structure": {"cell": {"a": 6.953, "b": 7.189, "c": 10.323}, "sites": [["Cu", "4e", 0, 0.25, 0.6187], ["Mn", "4a", 0, 0, 0], ["Nb", "4c", 0.25, 0.25, 0.25], ["S", "8h", 0, 0.0052, 0.2518], ["S", "8i", 0.2382, 0.25, 0.0104]], "relaxed_in": "r²SCAN", "starting_structure": "a calculated one from the Alexandria database"}, "ground_state": {"method": "r²SCAN", "program": "dft", "energy_above_hull_meV_per_atom": 41, "band_gap_eV": 0.0, "magnetic_order": "antiferromagnetic"}, "run_times": {"this_property": ["HSE06 single point with band energies (14 atoms, 4×4×4 k-mesh, bands at 9 k-points, spin-polarised): 69 s on 16 vCPUs (AMD EPYC).", "PBEsol+U single point, 6 runs (14 atoms, 16 k-points, spin-polarised): 10 to 33 s each on 4 vCPUs (AMD EPYC), summing to 89 s.", "PBEsol+U search for the lowest filling of the orbitals (14 atoms, 16 k-points, spin-polarised, light settings): 2.2 min on 4 vCPUs (AMD EPYC).", "HSE06 single point with band energies (14 atoms, 4×4×4 k-mesh, bands at 10 k-points, spin-polarised): 11 min on 16 vCPUs (AMD EPYC).", "Together these used 3.4 vCPU-hours."]}}